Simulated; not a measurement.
{"formula": "Ba3Sr3AuZn2", "space_group": "Imm2", "property": "Bader charges", "method": {"name": "r²SCAN, with Bader's analysis of the density", "program": "our DFT code", "known_error": "In our tests on over 100 crystals, our DFT code's and VASP's mean charges of an element differed by 0.01 e in the median, and by about 0.3 e at most, in perchlorates, where our DFT code's match a calculation with all the electrons."}, "notes": ["Sites are numbered by element in the order of the structure's list, and are given only where an element's atoms differ by 0.05 e or more.", "A Bader charge is not an oxidation state: in a salt it's usually smaller, and in an alloy it also counts how the atoms share the space.", "Our own script averages the atoms' charges, and gives any maximum of the density on a bond between two like atoms of a non-metal or metalloid to those atoms.", "Electrons between the atoms, as in an electride, count as an atom's unless the density has a maximum there.", "The values leave out spin–orbit coupling.", "The remaining notes are on the crystal's structure and ground state.", "r²SCAN can give a metal moments that are too large, or that the real one lacks, and can choose the wrong order."], "caution": "The crystal's structure or ground state is in some doubt; see the notes after the results.", "structure": {"cell": {"a": 10.463, "b": 15.026, "c": 9.067}, "sites": [["Ba", "2a", 0, 0, 0], ["Ba", "2b", 0, 0.5, 0.4821], ["Ba", "4d", 0, 0.2003, 0.576], ["Ba", "4d", 0, 0.2987, 0.087], ["Sr", "4c", 0.2423, 0, 0.6452], ["Sr", "8e", 0.2419, 0.3704, 0.7646], ["Au", "2a", 0, 0, 0.3853], ["Au", "2b", 0, 0.5, 0.8939], ["Zn", "8e", 0.2482, 0.1637, 0.8968]], "relaxed_in": "r²SCAN", "starting_structure": "a calculated one from the Alexandria database"}, "values": {"mean_charges_e": {"Ba": 0.94, "Sr": 1.05, "Au": -2.41, "Zn": -1.77}, "charges_of_unlike_sites_e": {"Ba1": 0.97, "Ba2": 0.96, "Ba3": 0.92, "Ba4": 0.92}, "mean_basin_volumes_Å3": {"Ba": 37.1, "Sr": 27.9, "Au": 57.2, "Zn": 52.1}}, "ground_state": {"method": "r²SCAN", "program": "our DFT code", "energy_above_hull_meV_per_atom": 84, "magnetic_order": "ferromagnetic", "kind_of_order_is_decided_in_this_method": false}, "notes_on_the_results": {"notes": ["The remaining notes are on the crystal's structure and ground state.", "The crystal's relaxation began in space group P-62m with 9 atoms in the primitive cell, and didn't keep that symmetry.", "The magnetic order is undecided, since the lowest states are too close to rank with confidence."]}, "run_times": {"this_property": ["Our DFT code, r²SCAN single point with Bader charges (18 atoms, 180 k-points, spin-polarised): 49 min on 16 vCPUs (Intel Xeon)."]}}